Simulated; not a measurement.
{"formula": "EuPtSi", "space_group": "P2_13", "property": "phonon spectrum", "method": {"name": "harmonic phonons by finite displacements in r²SCAN", "program": "The DFT code for the forces and phonopy 4.13 for the interpolation, with our own scripts for the force constants and sums", "known_error": "In our tests on crystals that r²SCAN makes magnetic metals, the highest optical frequency at Γ, without any longitudinal shift, was typically 4% from the measured one and at worst 19% (12 crystals), but it gave a stable ferromagnet (hcp Co) a large imaginary mode in two programs."}, "notes": ["The force constants are from frozen waves at 4 distinct wavevectors, on a superlattice that is at least 12 Å across.", "The electrons are smeared by 0.15 eV, which weakens any anomaly that comes from the Fermi surface.", "The sums over the modes are given whether or not the crystal survives to each temperature, and leave out anharmonicity, thermal expansion, the electrons' part and the spins' part.", "The k-points can move a metal's low modes far: in our tests a denser mesh raised one by half in one metal, and made a large imaginary one real in another.", "An instability that the Fermi surface causes between the calculated wavevectors could be missed, as could a weak one to a uniform strain.", "The Debye temperature is that of a Debye spectrum with the same mean frequency, and can lie far from the usual one, which rests on the sound waves.", "The dispersion's lines are in the reciprocal axes of the conventional cell, and run from Γ up to the wave that doubles the primitive cell. A point with * is interpolated, which is least sure for the lowest branches, and can make a real mode imaginary.", "The values leave out spin–orbit coupling.", "The remaining notes are on the crystal's structure and ground state.", "r²SCAN puts Eu's filled 4f levels too high, which narrows the gap of a compound of divalent Eu or closes it, and its volume can be 5% too small.", "r²SCAN can choose the wrong magnetic order in a metal."], "caution": "The crystal's structure or ground state is in some doubt; see the notes after the results.", "structure": {"cell": {"a": 6.419}, "sites": [["Eu", "4a", 0.1241, 0.1241, 0.1241], ["Pt", "4a", 0.8336, 0.8336, 0.8336], ["Si", "4a", 0.4153, 0.4153, 0.4153]], "relaxed_in": "r²SCAN", "starting_structure": "a calculated one from the Materials Project"}, "values": {"has_imaginary_modes": false, "highest_frequency_cm-1": 406, "optical_frequencies_at_gamma_cm-1": [56, 56, 63, 77, 78, 78, 78, 89, 89, 89, 91, 91, 91, 92, 92, 100, 100, 100, 135, 135, 135, 192, 215, 215, 215, 384, 384, 388, 388, 388, 402, 402, 402], "frequencies_at_zone_boundary_cm-1": {"X": [44, 44, 46, 46, 68, 68, 70, 70, 78, 78, 81, 81, 86, 86, 91, 91, 99, 99, 102, 102, 110, 110, 142, 142, 204, 204, 223, 223, 385, 385, 388, 388, 394, 394, 406, 406], "M": [50, 50, 53, 53, 58, 58, 64, 64, 80, 80, 80, 80, 86, 86, 89, 89, 101, 101, 102, 102, 116, 116, 137, 137, 206, 206, 223, 223, 384, 384, 387, 387, 395, 395, 406, 406], "R": [58, 58, 58, 58, 64, 64, 64, 64, 75, 75, 75, 75, 83, 83, 83, 83, 102, 102, 102, 102, 131, 131, 131, 131, 216, 216, 216, 216, 385, 385, 385, 385, 401, 401, 401, 401]}, "dispersion_cm-1": {"(ζ, 0, 0)": {"ζ = 0": [0, 0, 0, 56, 56, 63, 77, 78, 78, 78, 89, 89, 89, 91, 91, 91, 92, 92, 100, 100, 100, 135, 135, 135, 192, 215, 215, 215, 384, 384, 388, 388, 388, 402, 402, 402], "ζ = 1/4*": [24, 25, 42, 54, 58, 65, 72, 75, 76, 81, 83, 84, 86, 89, 90, 92, 94, 98, 98, 104, 104, 123, 137, 141, 196, 210, 219, 221, 384, 385, 387, 389, 390, 398, 404, 405], "ζ = 1/2": [44, 44, 46, 46, 68, 68, 70, 70, 78, 78, 81, 81, 86, 86, 91, 91, 99, 99, 102, 102, 110, 110, 142, 142, 204, 204, 223, 223, 385, 385, 388, 388, 394, 394, 406, 406]}, "(ζ, ζ, 0)": {"ζ = 0": [0, 0, 0, 56, 56, 63, 77, 78, 78, 78, 89, 89, 89, 91, 91, 91, 92, 92, 100, 100, 100, 135, 135, 135, 192, 215, 215, 215, 384, 384, 388, 388, 388, 402, 402, 402], "ζ = 1/4*": [28, 34, 53, 56, 59, 67, 69, 72, 74, 78, 82, 84, 85, 87, 89, 94, 95, 98, 101, 103, 106, 121, 136, 142, 199, 209, 220, 223, 384, 386, 387, 388, 392, 397, 404, 406], "ζ = 1/2": [50, 50, 53, 53, 58, 58, 64, 64, 80, 80, 80, 80, 86, 86, 89, 89, 101, 101, 102, 102, 116, 116, 137, 137, 206, 206, 223, 223, 384, 384, 387, 387, 395, 395, 406, 406]}, "(ζ, ζ, ζ)": {"ζ = 0": [0, 0, 0, 56, 56, 63, 77, 78, 78, 78, 89, 89, 89, 91, 91, 91, 92, 92, 100, 100, 100, 135, 135, 135, 192, 215, 215, 215, 384, 384, 388, 388, 388, 402, 402, 402], "ζ = 1/4*": [36, 37, 55, 56, 61, 69, 69, 70, 73, 78, 80, 81, 85, 86, 87, 92, 95, 101, 104, 105, 106, 122, 136, 141, 202, 209, 220, 223, 385, 385, 386, 387, 394, 398, 404, 406], "ζ = 1/2": [58, 58, 58, 58, 64, 64, 64, 64, 75, 75, 75, 75, 83, 83, 83, 83, 102, 102, 102, 102, 131, 131, 131, 131, 216, 216, 216, 216, 385, 385, 385, 385, 401, 401, 401, 401]}}, "density_of_states": {"bin_width_cm-1": 25, "percent_of_modes": [1, 5, 17, 26, 11, 6, 0, 1, 10, 0, 0, 0, 0, 0, 0, 17, 6]}, "mean_frequency_cm-1": 167, "mean_frequency_by_element_cm-1": {"Eu": 81, "Pt": 105, "Si": 316}, "debye_temperature_of_the_mean_frequency_K": 321, "widest_gap_cm-1": 161, "branch_groups": [{"branches": 24, "range_cm-1": [0, 142], "kinetic_energy_percent": {"Eu": 50, "Pt": 47}}, {"branches": 4, "range_cm-1": [192, 223], "kinetic_energy_percent": {"Si": 94}}, {"branches": 8, "range_cm-1": [384, 406], "kinetic_energy_percent": {"Si": 93}}], "zero_point_energy_meV_per_atom": 31.1, "vibrational_free_energy_meV_per_atom": {"50 K": 30, "100 K": 24, "200 K": 0, "298 K": -35, "600 K": -183, "1000 K": -439}, "vibrational_entropy_J_per_K_mol_atoms": {"50 K": 6.5, "100 K": 16.1, "200 K": 29.3, "298 K": 38.2, "600 K": 54.9, "1000 K": 67.5}, "isochoric_heat_capacity_J_per_K_mol_atoms": {"50 K": 10.7, "100 K": 16.6, "200 K": 21.3, "298 K": 23.1, "600 K": 24.4, "1000 K": 24.8}, "isochoric_specific_heat_at_298_K_J_per_g_K": 0.184, "mean_on_site_force_constant_N_per_m": {"Eu": 64, "Pt": 185, "Si": 183}, "rms_displacement_along_one_axis_at_298_K_Å": {"Eu": 0.099, "Pt": 0.088, "Si": 0.094}, "rms_displacement_along_one_axis_at_0_K_Å": {"Eu": 0.039, "Pt": 0.033, "Si": 0.05}}, "ground_state": {"method": "r²SCAN", "program": "dft", "energy_above_hull_meV_per_atom": 0, "magnetic_order": "ferromagnetic", "kind_of_order_is_decided_in_this_method": false}, "notes_on_the_results": {"notes": ["The zone's boundary is listed only where a wave doubles the cell. The softest mode there has 58% of its kinetic energy on Pt and 35% on Eu, and moves the atoms mostly across the wavevector.", "The forces are those of its calculated ferromagnetic order at 0 K.", "The remaining notes are on the crystal's structure and ground state.", "Learned potentials relaxed some other structures of this formula and put them higher, and DFT didn't calculate them, so one may still be lower.", "The magnetic order is undecided, since the lowest states are too close to rank with confidence.", "Spin–orbit coupling takes the ground state's density of states at the Fermi level from 0.50 to 1.16 per eV per atom. So large a change may come from a sharp peak, and is then unreliable."]}, "run_times": {"this_property": ["r²SCAN single point, 28 runs (spin-polarised): from 49 s (12 atoms, 432 k-points) to 8.7 min (24 atoms, 216 k-points) on 16 vCPUs, summing to 2.4 h.", "phonopy, phonon spectrum and thermal properties from given force constants (12 atoms): 3 s on 4 vCPUs (AMD EPYC).", "phonopy, phonon density of states from given force constants (12 atoms): 3 s on 4 vCPUs (AMD EPYC).", "phonopy, phonon dispersion from given force constants (12 atoms): 3 s on 4 vCPUs (AMD EPYC).", "Together these used 38 vCPU-hours."]}}